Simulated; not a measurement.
{"formula": "Sc3RhS6", "space_group": "R-3", "property": "electronic permittivity and Born charges", "method": {"name": "HSE06 perturbation theory, with the ions held, on the structure from r²SCAN", "program": "dft", "known_error": "In our tests of HSE06 on 19 crystals without moments, the electronic permittivity was typically 2% from the measured one, and at worst 35% too low."}, "notes": ["The indices and the reflectance, at normal incidence, hold well below the gap and above the vibrations, and the polarisability is by Clausius and Mossotti's relation. A single permittivity is a mean over directions, and the single index and the reflectance follow from the mean electronic permittivity. The principal indices are listed lowest first, and the birefringence is their spread.", "Tensors have x along a and y in the plane of a and b, and a Born tensor is that of the atom at its site's listed position, with a row for each direction of the field. An element's sites are numbered in the structure's order.", "The structure's stability wasn't tested in HSE06."], "caution": "Some of these results are doubtful; see the notes after them.", "structure": {"cell": {"a": 6.384, "c": 16.825}, "sites": [["Sc", "3a", 0, 0, 0], ["Sc", "6c", 0, 0, 0.3183], ["Rh", "3b", 0, 0, 0.5], ["S", "18f", 0.0146, 0.3164, 0.582]], "relaxed_in": "r²SCAN", "starting_structure": "a calculated one from the Alexandria database"}, "values": {"electronic_permittivity": 8.87, "refractive_index": 2.98, "principal_refractive_indices": [2.916, 2.916, 3.097], "birefringence": 0.181, "reflectance_below_the_gap": 0.247, "electronic_polarisability_Å3_per_formula_unit": 34.2, "electronic_permittivity_tensor": [[8.5, 0, 0], [0, 8.5, 0], [0, 0, 9.59]], "born_charges_e": [{"site": "Sc1", "mean": 4.43, "tensor": [[4.84, -1.45, 0], [1.45, 4.84, 0], [0, 0, 3.6]]}, {"site": "Sc2", "mean": 3.82, "tensor": [[3.98, 0.77, 0], [-0.77, 3.98, 0], [0, 0, 3.49]]}, {"site": "Rh", "mean": 1.3, "tensor": [[1.29, -0.12, 0], [0.12, 1.29, 0], [0, 0, 1.3]]}, {"site": "S", "mean": -2.23, "tensor": [[-2.18, 0.42, 0.29], [0.41, -2.52, -0.77], [0.34, -0.99, -1.98]]}]}, "ground_state": {"method": "r²SCAN", "program": "dft", "energy_above_hull_meV_per_atom": 94, "magnetic_order": "none"}, "notes_on_the_results": {"notes": ["Those differ slightly, which adds to the error of any difference between the runs, and can by itself fail a check.", "The field's first k-mesh was too coarse, so HSE06's response is from a finer one.", "Where the gap without exact exchange is narrow or closed, as it is here, HSE06's electronic permittivity can be far off.", "The remaining notes are on the crystal's structure and ground state.", "At its size, the gap in r²SCAN is typically 20 to 40% too narrow, by our tests, and can be under half the real one."]}, "run_times": {"this_property": ["HSE06 single point (10 atoms, 50 k-points): 14 s on 16 vCPUs (Intel Xeon).", "HSE06 DFPT permittivity and Born charges with their ground state (10 atoms, 50 k-points): 11 min on 16 vCPUs (Intel Xeon).", "r²SCAN DFPT permittivity and Born charges with their ground state (10 atoms, 50 k-points): 48 s on 16 vCPUs (Intel Xeon).", "r²SCAN DFPT permittivity and Born charges with their ground state (10 atoms, 5×5×5 k-mesh, further k-points of its own for the field's response): 22 s on 16 vCPUs (Intel Xeon).", "HSE06 DFPT permittivity and Born charges with their ground state (10 atoms, 196 k-points, further k-points of its own for the field's response): 2.4 min on 32 vCPUs (Intel Xeon).", "Together these used 4.6 vCPU-hours."]}}